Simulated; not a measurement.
{"formula": "Sr4RhNbO8", "space_group": "Cmmm", "property": "Seebeck coefficient against doping and temperature", "of": {"carriers": "electrons"}, "method": {"name": "Boltzmann equation at a constant relaxation time, on r²SCAN's bands with spin–orbit coupling", "program": "The DFT code and BoltzTraP2 26.3.1", "known_error": "In our only tests with gaps over 1 eV in r²SCAN, on three oxides and TiCoSb, whose gaps reach 2.2 eV, it fell short of all 14 measured coefficients, typically by a third."}, "notes": ["Each mass is that of one parabolic band with as many electrons and the same conductivity or Seebeck coefficient.", "While one sign of carrier conducts, the coefficient depends on how the relaxation time changes with energy, and not on its length. The second set of values has scattering in proportion to the density of states, which in doped crystals missed measurements by more, nearly always falling short, and sometimes had the wrong sign.", "The highest power factor is sought among the dopings of 10¹⁷ to 10²¹ per cm³ that give the coefficient the carriers' own sign, and leave the Fermi level within 0.5 eV of the gap.", "Doping only moves the Fermi level in the static crystal's bands, which is crude at 10²¹ per cm³. Phonon drag and polarons are left out, and whether the crystal can be so doped or so heated isn't calculated.", "The remaining notes are on the crystal's structure and ground state.", "In our tests on compounds of Rh, Ir, Pd, Pt or Au with oxygen or a halogen, the gap in r²SCAN was typically 30 to 50% narrower than HSE06's, which may itself be too wide."], "caution": "Some of these results are doubtful; see the notes after them.", "values": {"net_doping_per_cm3": [1e+18, 1e+19, 1e+20, 1e+21], "seebeck_coefficient_microvolt_per_K": {"300 K": [-500, -302, -110, -13], "600 K": [-560, -362, -166, -32], "900 K": [-597, -398, -202, -55]}, "seebeck_coefficient_with_scattering_by_density_of_states_microvolt_per_K": {"300 K": [-496, -297, -103, 7], "600 K": [-550, -352, -154, 11], "900 K": [-580, -381, -182, 5]}, "seebeck_coefficient_by_axis_microvolt_per_K": {"a": {"300 K": [-500, -302, -110, -13], "600 K": [-560, -362, -166, -31], "900 K": [-597, -398, -202, -54]}, "b": {"300 K": [null, null, null, null], "600 K": [-1070, -882, -760, -393], "900 K": [-1190, -1001, -781, -373]}, "c": {"300 K": [-500, -302, -110, -13], "600 K": [-560, -362, -165, -31], "900 K": [-597, -398, -202, -53]}}, "conductivity_over_relaxation_time_1e18_per_ohm_m_s": {"300 K": [0.067, 0.67, 6.5, 41], "600 K": [0.063, 0.63, 6.1, 40], "900 K": [0.059, 0.59, 5.7, 38]}, "conductivity_over_relaxation_time_by_axis_1e18_per_ohm_m_s": {"a": {"300 K": [0.1, 1.0, 9.7, 62], "600 K": [0.095, 0.95, 9.2, 61], "900 K": [0.089, 0.89, 8.6, 57]}, "b": {"300 K": [null, null, null, null], "600 K": [1.6e-06, 1.6e-05, 0.00022, 0.22], "900 K": [2.9e-05, 0.0003, 0.004, 0.54]}, "c": {"300 K": [0.1, 1.0, 9.7, 62], "600 K": [0.095, 0.95, 9.2, 60], "900 K": [0.089, 0.89, 8.6, 57]}}, "undoped_seebeck_coefficient_microvolt_per_K": {"900 K": -826}, "undoped_seebeck_coefficient_with_scattering_by_density_of_states_microvolt_per_K": {"900 K": -990}, "undoped_seebeck_coefficient_by_axis_microvolt_per_K": {"a": {"900 K": -856}, "b": {"900 K": 1261}, "c": {"900 K": -858}}, "undoped_conductivity_over_relaxation_time_1e18_per_ohm_m_s": {"900 K": 0.00042}, "undoped_conductivity_over_relaxation_time_by_axis_1e18_per_ohm_m_s": {"a": {"900 K": 0.00062}, "b": {"900 K": 1.8e-05}, "c": {"900 K": 0.00061}}, "undoped_carriers_of_each_sign_per_cm3": {"900 K": 6400000000000000.0}, "fermi_level_above_the_conduction_band_bottom_eV": {"300 K": [-0.1, -0.04, 0.05, 0.43], "600 K": [-0.23, -0.11, 0.03, 0.41], "900 K": [-0.39, -0.21, 0.0, 0.38]}, "conductivity_mass_in_electron_masses": {"300 K": [0.42, 0.42, 0.43, 0.68], "600 K": [0.44, 0.45, 0.46, 0.7], "900 K": [0.47, 0.48, 0.49, 0.74]}, "seebeck_mass_in_electron_masses": {"300 K": [1.1, 1.0, 0.87, 0.45], "600 K": [0.84, 0.83, 0.76, 0.54], "900 K": [0.74, 0.74, 0.7, 0.62]}, "highest_power_factor_over_relaxation_time_1e10_W_per_m_K2_s": {"300 K": 9.0, "600 K": 17, "900 K": 24}, "doping_at_that_power_factor_per_cm3": {"300 K": 5e+19, "600 K": 9e+19, "900 K": 1e+20}, "seebeck_coefficient_at_that_power_factor_microvolt_per_K": {"300 K": -171, "600 K": -172, "900 K": -173}, "gap_of_these_bands_eV": 1.73}, "structure": {"cell": {"a": 5.567, "b": 12.711, "c": 5.559}, "sites": [["Sr", "4i", 0, 0.3524, 0], ["Sr", "4j", 0, 0.1453, 0.5], ["Rh", "2a", 0, 0, 0], ["Nb", "2c", 0.5, 0, 0.5], ["O", "4i", 0, 0.1641, 0], ["O", "4j", 0, 0.3395, 0.5], ["O", "8o", 0.2527, 0, 0.2535]], "relaxed_in": "r²SCAN", "starting_structure": "a guess, made by putting other elements into another crystal's structure, and relaxing or resizing it with learned potentials"}, "ground_state": {"method": "r²SCAN", "program": "dft", "energy_above_hull_meV_per_atom": 0, "magnetic_order": "none"}, "notes_on_the_results": {"notes": ["The bands have a gap of 1.73 eV, against a gap of 1.74 eV without spin–orbit coupling.", "Within 0.3 eV of their bottom, the conduction bands have minima at the zone-boundary point k = (0, 1, 0) (one valley). Here k is in the reciprocal axes of the conventional cell. Valleys with a barrier of under 15 meV between them count as one. Where two bands cross, the interpolation can make the crossing look like a valley.", "The sums count the calculated bands' states within 1.2 eV of the band edges, with BoltzTraP2's limit on the Fermi function's argument (fd._FD_XMAX) set to 60. For the second set, our script finds the mean squared velocity at each energy in bins of 0.005 meV, on up to eight randomly shifted k-meshes.", "BoltzTraP2 interpolated the bands from 229 k-points that symmetry leaves distinct, and misses further points near the edges by about 1 meV. As a check, the sums were repeated with those further points in the interpolation, with other random shifts. That changes the given tables of Seebeck coefficients and conductivities by 10% or less, with a coefficient's size taken as at least 86 μV/K and at most 500. Any that it changes by over 10%, or doesn't give, is null, as is an axis's coefficient wherever its conductivity is. So is any mass or power factor that rests on one, or itself changes by over 10%, or whose best doping isn't settled.", "The undoped values hang on the gap, and the coefficient above all on the assumption that electrons and holes have the same relaxation time. At 900 K they hold only for a perfect crystal, since a real one's defects can outnumber so few carriers. At 300 and 600 K so few carriers cross the gap that they aren't given.", "The values without an axis are for grains of all orientations side by side. It can conduct under 5% as well along b as it does at best, so the coefficient there is of little use."]}, "run_times": {"this_property": ["r²SCAN+SOC single point with band energies, 3 runs (14 atoms, 48 k-points): from 16 s (bands at 42 k-points) to 39 s (bands at 99 k-points) on 16 vCPUs (AMD EPYC), summing to 83 s.", "BoltzTraP2, band interpolation and Boltzmann transport, 2 runs (14 atoms, 7 bands): 27 s (229 irreducible k-points) and 29 s (265 irreducible k-points) on 4 vCPUs (AMD EPYC).", "BoltzTraP2, band interpolation and search for valleys (14 atoms, 7 bands, 229 irreducible k-points): 3 s on 4 vCPUs (AMD EPYC).", "Together these used 26 vCPU-minutes."]}}